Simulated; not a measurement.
{"formula": "ZrRh3", "space_group": "Pm-3m", "property": "relaxed structure and ground state", "method": {"name": "vdW-DF2", "program": "VASP 6.6.1", "in_general": "The crystal is relaxed with density functional theory in VASP, a plane-wave PAW code, using vdW-DF2, a nonlocal van der Waals functional, with spin. DFT starts from a learned potential's guess (PET-MAD or PET-OMat) where that lies near the starting structure, and from the starting structure too where the guess goes far. A few collinear magnetic orders are tried wherever a moment survives, and the relaxation keeps the starting symmetry unless such an order lowers it. All this is at 0 K, for perfectly ordered crystals, without zero-point energy, spin–orbit coupling or a Hubbard U. VASP gives the energies, forces and stresses, and our own optimiser moves the atoms and the cell, with the stress corrected for the finite cutoff."}, "values": {"volume_Å3_per_atom": 16.76, "density_g_per_cm3": 9.91, "formation_energy_eV_per_atom": -0.714, "band_gap_eV": 0.0, "magnetic_order": "none"}, "structure": {"cell": {"a": 4.062}, "sites": [["Zr", "1a", 0, 0, 0], ["Rh", "3c", 0, 0.5, 0.5]], "relaxed_in": "vdW-DF2", "starting_structure": "a measured one from the Crystallography Open Database", "before_relaxation": {"space_group": "Pm-3m", "cell": {"a": 3.92}, "sites": [["Zr", "1a", 0, 0, 0], ["Rh", "3c", 0, 0.5, 0.5]]}}, "measured": ["Measured at an unlisted temperature: a = 3.920 Å (Institute of Physics Conference Series 37, 85, 1978; COD 1539035). The relaxed volume is 11.3% larger."], "notes_on_the_results": {"notes": ["Relaxed ZrRh₃: space group Pm-3m, 4 atoms in the primitive cell, 16.76 Å³ per atom, 9.91 g/cm³", "Neighbours: Zr has 12 Rh at 2.87 Å [cuboctahedron]. Rh has 4 Zr at 2.87 Å and 8 Rh at 2.87 Å [cuboctahedron].", "Formation energy: −0.714 eV per atom, from hcp Zr (space group P6_3/mmc) and fcc Rh (space group Fm-3m).", "Magnetism: no moments. No lower state came from starting with parallel or opposed spins.", "Band gap (vdW-DF2): none, so it is a metal. The density of states at the Fermi level, averaged over about 0.1 eV, is 1.00 per eV per atom."]}, "run_times": {"this_calculation": ["VASP, vdW-DF2 single point, 10 runs (light settings): from 22 s (4 atoms, 500 k-points) to 1.8 min (8 atoms, 6×6×6 k-mesh, spin-polarised) on 16 vCPUs, summing to 9.7 min.", "The learned potential PET-OMat, finite-difference Hessian to precondition DFT's relaxation, 2 runs (4 atoms): 13 to 14 s each on 4 vCPUs (Intel Xeon).", "VASP, vdW-DF2 relaxation, 2 runs (4 atoms, 3 steps): 82 s (500 k-points) and 89 s (13×13×13 k-mesh) on 16 vCPUs (AMD EPYC).", "VASP, vdW-DF2 single point with band energies (4 atoms, 686 k-points, bands at 78 k-points): 45 s on 16 vCPUs (AMD EPYC).", "Together these used 3.6 vCPU-hours."]}}